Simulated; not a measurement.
{"film": "amorphous In–Ga–Zn oxide (In:Ga:Zn = 3:2:1)", "defect": "an oxygen vacancy", "method": "Plane-wave PAW DFT in VASP 6.6.1, with the potentials In_d, Ga_d_GW, Zn, O and H, at 450 eV, in a periodic amorphous cell of about 72 metal atoms, made self-consistent at the one k-point (¼, ¼, ¼). Each run begins with a rough one in PBEsol, which in a charged cell gives a BRMIX warning, as it starts from neutral atoms. Every run is a single point at a structure that r²SCAN relaxed in our DFT code, in a cell that a learned potential had quenched. A defect's structure is a minimum from a search about one site. It needn't be the lowest there, nor its charge the stable one. The cell has one defect for about 100 O, and a uniform background cancels any charge. Its O are matched to the perfect film's by the least movement, which also names any vacant site, and a distance from the defect is from the nearest of that site and its H. r²SCAN and LAK are meta-GGAs, and HSE06 is a screened hybrid. A quadrupole coupling, as NMR sees it, is C_Q = eQV_zz/h, where V_zz is the largest principal value in size of the electric field gradient at the nucleus, with the atoms at rest and no spin. η is that tensor's asymmetry, from 0 to 1, and near 1 the sign of C_Q means little. Q is 2.85783 for ²H, −25.58 for ¹⁷O, 772 for ¹¹⁵In, 107 for ⁷¹Ga and 122 for ⁶⁷Zn, in mb (Pyykkö, Mol. Phys. 116, 1328, 2018), the last good to 8%. The cores are frozen, so their polarisation is left out. The atoms described are any H, any hydroxyl's O, the nearest metal to any H on metal and, where electrons are trapped, the nearby metal or pair of metals whose spheres gain most s electrons in r²SCAN. Beside an H, those must also match the metals that hold the electrons in our DFT code. If that leaves no O or no metal, the most changed one is added, which is that within 4 Å whose 1s level the defect moves most, up or down. In, Ga and Zn count as bonded to O within 2.65, 2.35 and 2.5 Å, and to H within 2.45, 2.2 and 2.25, and H to O within 1.3.", "film's_making": "The film is modelled by 8 cubic, periodic and stoichiometric cells of 174 atoms, with no surface and no hydrogen of their own. A learned potential cooled each from a melt, at 10 K/ps from 1,900 to 700 K, at no pressure. r²SCAN relaxed the cells to zero pressure, though a cube keeps a shear stress of about 1 GPa, and aged them: it put a vacancy (neutral, and +2) or a proton at each O, or a hydride beside each metal atom, relaxed, undid that and relaxed again, and kept any form that was over 0.04 eV lower with no O–O or metal–metal bond. A wider search can still find lower ones. A sputtered or ALD film isn't made so, and its structure may differ.", "known_errors": "Against PySCF's r²SCAN with all electrons in 11 small molecules, the gradients at In, Ga and Zn were on average 10 to 12% too small with the usual potentials, and 2 to 4% with semicore ones, which free the next s and p shells. With either they were about 4% too small at O, and 3% too large at H. In four cells of amorphous InGaZnO₄, semicore potentials raised In's by 10%, Ga's by 9% and Zn's by 4%. No value here is corrected for that. In five defects' cells with the usual potentials, a cutoff of 600 eV or four k-points moved an element's in r²SCAN by under 1% on average. No larger cell was tried, and no second code has repeated a film.", "lab_check": "Against seven measured couplings of Zn, Ga and O in crystalline oxides and hydroxides, r²SCAN's median miss was 20%, which misses our bar of 15%, LAK's 20% and HSE06's 18%. r²SCAN's were 20 to 26% too small at three Ga, 43% at the one Zn, and up to 17% too large at three O. With semicore potentials, which we tried afterwards, its median miss was 18%. We found none at In or H, or in a film.", "series": "Quadrupole couplings: oxygen vacancies in amorphous In–Ga–Zn oxide (In:Ga:Zn = 3:2:1)", "cell": {"name": "cell 1, site 159", "atoms_with_no_defect": "In36 Ga24 Zn12 O102", "side_Å": 13.07, "film's_density_g/cm³": 6.15}, "charge": "+2", "metals_about_the_vacant_site_in_the_perfect_film": "In4", "atoms_within_4_Å_of_the_defect_or_described_below,_by_their_numbers_in_this_cell,_xyz_in_Å": "the vacant site: 0.00 0.00 0.00; In 33: -0.22 0.82 2.23; O 114: -1.99 0.16 1.37; O 77: -1.28 1.70 -1.37; O 88: 1.05 -0.82 2.19; In 28: -2.48 0.18 -0.73; In 15: 0.87 -2.34 0.81; In 17: 0.49 2.52 -0.90; O 99: -0.07 2.60 1.10; O 152: 2.05 -2.31 -0.93; O 126: -0.37 -3.16 -0.59; O 110: 2.32 2.32 0.00; O 113: -3.02 -1.77 -0.63; O 74: -1.44 -2.65 1.94; O 92: 3.49 -0.33 1.20; Ga 57: 0.63 -3.13 -2.11; Ga 42: 3.69 1.06 -0.03; O 86: 1.60 1.62 3.11; O 79: -0.17 1.20 -3.71; Zn 64: -2.14 -3.28 0.12; Ga 45: 2.68 0.10 2.87; Zn 65: 2.75 -1.06 -2.63; O 128: 1.08 -1.77 -3.39", "nuclei": [{"nucleus": "¹⁷O of atom 99", "is": "the most changed O within 4 Å", "neighbours_(and_how_many_O_each_metal_has)": "In at 2.08 Å (4 O), In at 2.10 Å (6 O), In at 2.11 Å (5 O), In at 2.23 Å (6 O)", "from_the_defect_Å": 2.82, "in_the_perfect_film": "In at 2.06 Å (6 O), In at 2.12 Å (5 O), In at 2.13 Å (6 O), In at 2.18 Å (6 O)", "moved_from_there_Å": 0.06, "in_the_perfect_film_in_r²SCAN": {"C_Q_MHz": -2.1, "η": 0.83}, "C_Q_MHz": {"r²SCAN": 2.04, "LAK": 1.91, "HSE06": 2.11}, "η": {"r²SCAN": 0.69, "LAK": 0.61, "HSE06": 0.75}}, {"nucleus": "¹¹⁵In of atom 17", "is": "the most changed metal within 4 Å", "neighbours": "O at 2.01, 2.05, 2.08 and 2.11 Å; nearest metal Ga at 3.21 Å", "from_the_defect_Å": 2.72, "in_the_perfect_film": "O at 2.03, 2.08, 2.12, 2.33 and 2.36 Å; nearest metal In at 3.28 Å", "moved_from_there_Å": 0.39, "in_the_perfect_film_in_r²SCAN": {"C_Q_MHz": -384, "η": 0.17}, "C_Q_MHz": {"r²SCAN": 309, "LAK": 304, "HSE06": 330}, "η": {"r²SCAN": 0.94, "LAK": 0.95, "HSE06": 0.95}}], "other_atoms_within_4_Å": {"columns": "the atom (and its neighbours), its distance from the defect in Å, C_Q in MHz in the perfect film in r²SCAN, the same here in r²SCAN, LAK and HSE06, and η here in r²SCAN", "rows": ["In 33 (5 O, was 6 O) 2.38 90 251 248 265 0.28", "O 114 (In3, was In3Zn) 2.42 3.65 5.32 4.94 5.60 0.52", "O 77 (In3) 2.53 5.10 6.93 6.48 7.19 0.62", "O 88 (In2Ga, was In2Ga2) 2.56 3.25 4.71 4.31 4.97 0.32", "In 28 (5 O, was 6 O) 2.59 -349 -317 -314 -339 0.34", "In 15 (5 O) 2.63 -291 -337 -332 -358 0.47", "O 152 (In2GaZn) 3.23 1.84 2.15 2.02 2.29 0.47", "O 126 (InGaZn) 3.24 4.08 4.08 3.56 4.39 0.74", "O 110 (In2Ga) 3.28 5.11 5.47 5.11 5.72 0.50", "O 113 (In2Zn) 3.56 4.59 4.86 4.52 5.12 0.63", "O 74 (In3Zn, was In2Zn) 3.59 3.18 3.23 2.95 3.45 0.34", "O 92 (Ga3) 3.71 5.40 5.61 5.32 5.78 0.35", "Ga 57 (5 O) 3.82 22.8 -20.8 -20.8 -21.6 0.92", "Ga 42 (4 O) 3.84 -11.6 -13.6 -13.7 -14.2 0.52", "O 86 (In3Ga) 3.86 -2.69 -2.71 -2.56 -2.84 0.57", "O 79 (InGa2, was Ga2) 3.91 4.89 4.01 3.71 4.17 0.86", "Zn 64 (4 O) 3.92 21.2 17.3 17.5 17.7 0.60", "Ga 45 (5 O) 3.93 -10.4 -6.5 -6.4 -6.6 0.72", "Zn 65 (5 O) 3.95 17.6 18.7 19.3 18.9 0.47", "O 128 (Ga2Zn2) 3.97 -2.46 -2.62 -2.45 -2.78 0.41"]}, "run_times": ["r²SCAN ground state, with core levels and field gradients, in VASP, 2 runs (173 to 174 atoms): 734 to 771 s each on 16 vCPUs (AMD EPYC).", "LAK ground state, with core levels and field gradients, in VASP (173 atoms): 889 s on 16 vCPUs (AMD EPYC).", "HSE06 ground state, with core levels and field gradients, in VASP (173 atoms): 3,306 s on 16 vCPUs (AMD EPYC)."]}